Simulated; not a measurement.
{"formula": "Ca2SnSe4", "space_group": "Pbam", "property": "electric field gradients and quadrupole couplings", "method": {"name": "r²SCAN+rVV10", "program": "dft", "known_error": "In our tests on 74 crystals, 83 quadrupole couplings of various elements lay typically 10% from the measured ones, and within 25% four times in five, though small ones can be far off."}, "notes": ["The gradients are for atoms at rest. Vzz is the tensor's principal value of largest size. A coupling is the size of eQVzz/h, for the isotope's tabulated quadrupole moment Q (Stone, IAEA, INDC(NDS)-0833, 2021). A site's number counts its element's sites in the structure's order.", "Spin–orbit coupling is left out, which can move the gradients at and beside Sn. In our tests it moved some heavy elements' by next to nothing, and Bi's in Bi₂Se₃ by over half."], "caution": "Some of these results are doubtful; see the notes after them.", "values": {"sites": {"Ca": {"Vzz_1e21_V_per_m2": 1.73, "asymmetry": 0.83, "Vzz_axis": "at 71° to its shortest bond (to Se)", "isotope": "43Ca", "quadrupole_coupling_size_MHz": 1.71, "highest_NQR_line_MHz": 0.339}, "Sn": {"Vzz_1e21_V_per_m2": -10.6, "asymmetry": 0.16}, "Se1": {"Vzz_1e21_V_per_m2": -18.7, "asymmetry": 0.69}, "Se2": {"Vzz_1e21_V_per_m2": 25.5, "asymmetry": 0.07}}}, "structure": {"cell": {"a": 7.417, "b": 11.839, "c": 4.124}, "sites": [["Ca", "4g", 0.0972, 0.3149, 0], ["Sn", "2b", 0, 0, 0.5], ["Se", "4g", 0.2383, 0.0517, 0], ["Se", "4h", 0.1245, 0.7928, 0.5]], "relaxed_in": "r²SCAN+rVV10", "starting_structure": "a calculated one from the Alexandria database"}, "ground_state": {"method": "r²SCAN+rVV10", "program": "dft", "energy_above_hull_meV_per_atom": 49, "magnetic_order": "none"}, "notes_on_the_results": {"notes": ["Where the asymmetry is near 1, Vzz's sign and axis say little.", "The remaining notes are on the crystal's structure and ground state.", "Another structure of this formula, one built by analogy with a form of Ca₂SiSe₄, in space group Pnma, lies 12 meV per atom below the crystal.", "In r²SCAN+rVV10, a gap as narrow as this crystal's is often half the real one, or less."]}, "run_times": {"this_property": ["r²SCAN+rVV10 single point with electric field gradients (14 atoms, 120 k-points): 35 s on 4 vCPUs (AMD EPYC)."]}}